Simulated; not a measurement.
{"formula": "C12H19N3O2", "space_group": "P-1", "property": "effective masses", "method": {"name": "r²SCAN+rVV10 without spin–orbit coupling or phonons, as the bare bands' conductivity masses, averaged over each edge's carriers at 300 K", "program": "The DFT code and BoltzTraP2 26.3.1"}, "notes": ["A carrier's mass is the harmonic mean over directions.", "The distance to the next band is the least at one k-point, among the states within 0.1 eV of the edge.", "A density-of-states mass gives the effective density of states at 300 K, and can lie under the conductivity mass where a band isn't parabolic.", "Values are capped at 50 mₑ. A heavier mass is only rough, and the interpolation's noise can make it far too light.", "Coordinates of k are in the reciprocal axes of the conventional cell.", "The remaining notes are on the crystal's structure and ground state.", "In a crystal of molecules, the gap in r²SCAN+rVV10 was typically 35 to 45% narrower than by G₀W₀ in our tests."], "values": {"electron_mass_mₑ": 8.1, "electron_masses_by_direction_mₑ": {"at 8° from the normal to the bc plane": 4.2, "at 6° from b": 9.0, "at 6° from the normal to the ab plane": 46}, "electron_density_of_states_mass_mₑ": 6.5, "effective_density_of_conduction_states_at_300_K_per_cm3": 4.1e+20, "conduction_bottom_at": "zone-boundary point k = (−0.5, 0.5, 0.5)", "distance_to_the_next_conduction_band_eV": 0.04, "hole_mass_mₑ": 5.1, "hole_masses_by_direction_mₑ": {"at 10° from [1−1−1]": 3.2, "at 21° from b": 3.7, "at 23° from the normal to the bc plane": "over 50"}, "hole_density_of_states_mass_mₑ": 7.3, "effective_density_of_valence_states_at_300_K_per_cm3": 4.9e+20, "valence_top_at": "Γ", "distance_to_the_next_valence_band_eV": 0.16}, "structure": {"cell": {"a": 5.611, "b": 8.481, "c": 12.61, "alpha": 94.95, "beta": 95.28, "gamma": 101.51}, "sites": [["C", "2i", -0.0197, 0.3865, 0.1494], ["C", "2i", 0.0843, 0.729, 0.4253], ["C", "2i", 0.1905, 0.2824, 0.571], ["C", "2i", 0.1615, 0.8961, 0.1054], ["C", "2i", 0.1767, 0.8508, 0.3485], ["C", "2i", 0.2039, 0.5997, 0.2875], ["C", "2i", 0.2344, 0.4688, 0.206], ["C", "2i", 0.2215, 0.7765, 0.537], ["C", "2i", 0.3506, 0.8239, 0.1698], ["C", "2i", 0.3566, 0.3453, 0.258], ["C", "2i", 0.4169, 0.0463, 0.7939], ["C", "2i", 0.4239, 0.6896, 0.0987], ["H", "2i", -0.0003, 0.2937, 0.0873], ["H", "2i", -0.0082, 0.8069, 0.0809], ["H", "2i", 0.1097, 0.5258, 0.8879], ["H", "2i", 0.1342, 0.67, 0.7933], ["H", "2i", 0.1194, 0.9962, 0.1553], ["H", "2i", 0.2228, 0.1657, 0.5391], ["H", "2i", 0.1527, 0.6834, 0.5876], ["H", "2i", 0.2565, 0.374, 0.5188], ["H", "2i", 0.1851, 0.8918, 0.5694], ["H", "2i", 0.2376, 0.942, 0.0349], ["H", "2i", 0.2896, 0.3177, 0.6509], ["H", "2i", 0.2407, 0.283, 0.3126], ["H", "2i", 0.275, 0.0971, 0.7527], ["H", "2i", 0.348, -0.0057, 0.864], ["H", "2i", 0.3861, 0.2563, 0.1954], ["H", "2i", 0.4183, 0.7879, 0.5362], ["H", "2i", 0.4322, 0.4527, 0.0737], ["H", "2i", 0.4605, 0.952, 0.7397], ["H", "2i", 0.4675, 0.5962, 0.6976], ["O", "2i", 0.185, 0.9957, 0.3562], ["O", "2i", 0.4744, 0.2744, 0.9817], ["N", "2i", 0.1212, 0.5737, 0.3768], ["N", "2i", 0.2462, 0.76, 0.2642], ["N", "2i", 0.3866, 0.5386, 0.1264]], "relaxed_in": "r²SCAN+rVV10", "starting_structure": "a measured one from the Crystallography Open Database"}, "ground_state": {"method": "r²SCAN+rVV10", "program": "dft", "energy_above_hull_meV_per_atom": 118, "magnetic_order": "none"}, "notes_on_the_results": {"notes": ["Holes, whose edge lies at Γ: 3.22 mₑ at 10° from [1−1−1], 3.69 at 21° from b and 390 at 23° from the normal to the bc plane, with a harmonic mean of 5.14. Their density-of-states mass, with all bands and valleys, is 7.29 mₑ. At the edge's own wavevector, the next band lies 0.31 eV lower. Among the states within 0.1 eV of the edge, that vertical distance falls to about 0.16 eV.", "The remaining notes are on the crystal's structure and ground state.", "Its volume ends 9% smaller than in the measured structure from which it began. The calculation leaves out thermal and zero-point expansion."], "on_the_method": {"known_error": "We have no test on crystals of molecules or on bands as narrow as its electrons' and holes', whose masses depend strongly on the functional, and whose real carriers often hop as small polarons."}}, "run_times": {"this_property": ["r²SCAN+rVV10 single point with band energies, 5 runs (72 atoms, 16 k-points): from 10 s (bands at 52 k-points) to 35 s (bands at 298 k-points) on 16 vCPUs, summing to 2.0 min.", "BoltzTraP2, band interpolation and Boltzmann transport (72 atoms, 6 bands, 356 irreducible k-points): 3 s on 4 vCPUs (AMD EPYC).", "Together these used 32 vCPU-minutes."]}}